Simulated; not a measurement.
{"formula": "Fe4Al13", "space_group": "C2/m", "property": "relaxed structure and ground state", "method": {"name": "MS2", "program": "VASP 6.6.1", "in_general": "The crystal is relaxed with density functional theory in VASP, a plane-wave PAW code, using MS2, a meta-GGA functional, with spin. DFT starts from a learned potential's guess (PET-MAD or PET-OMat) where that lies near the starting structure, and from the starting structure too where the guess goes far. A few collinear magnetic orders are tried wherever a moment survives, and the relaxation keeps the starting symmetry unless such an order lowers it. All this is at 0 K, for perfectly ordered crystals, without zero-point energy, spin–orbit coupling, a Hubbard U or long-range dispersion forces. VASP gives the energies, forces and stresses, and our own optimiser moves the atoms and the cell, with the stress corrected for the finite cutoff. In our tests, runs on one structure settled in states up to 0.17 eV per atom apart, and volumes were up to 8% too small.", "caveats": ["In our tests on magnetic metals, MS2's runs in VASP on one structure settled in states up to 0.17 eV per atom apart."]}, "structure": {"cell": {"a": 15.295, "b": 8.009, "c": 12.318, "beta": 107.81}, "sites": [["Fe", "4i", 0.0952, 0, 0.5141], ["Fe", "4i", 0.098, 0, 0.8775], ["Fe", "4i", 0.4081, 0, 0.5113], ["Fe", "4i", 0.4151, 0, 0.1184], ["Fe", "8j", 0.1802, 0.2958, 0.2236], ["Al", "2a", 0, 0, 0], ["Al", "4h", 0, 0.2547, 0.5], ["Al", "4i", 0.021, 0, 0.6718], ["Al", "4i", 0.1758, 0, 0.2195], ["Al", "4i", 0.1949, 0, 0.7294], ["Al", "4i", 0.2584, 0, 0.5408], ["Al", "4i", 0.262, 0, 0.9684], ["Al", "4i", 0.4145, 0, 0.7122], ["Al", "4i", 0.4257, 0, 0.92], ["Al", "4i", 0.4336, 0, 0.3265], ["Al", "8j", 0.0074, 0.2341, 0.1697], ["Al", "8j", 0.1314, 0.2131, 0.3903], ["Al", "8j", 0.1372, 0.2195, 0.023], ["Al", "8j", 0.1779, 0.2792, 0.8346], ["Al", "8j", 0.1859, 0.2833, 0.6117]], "relaxed_in": "MS2", "starting_structure": "a calculated one from the Materials Project", "before_relaxation": {"space_group": "C2/m", "cell": {"a": 15.302, "b": 7.987, "c": 12.301, "beta": 107.75}, "sites": [["Fe", "4i", 0.0967, 0, 0.5145], ["Fe", "4i", 0.0979, 0, 0.8763], ["Fe", "4i", 0.4092, 0, 0.5121], ["Fe", "4i", 0.4154, 0, 0.118], ["Fe", "8j", 0.1806, 0.2944, 0.2231], ["Al", "2a", 0, 0, 0], ["Al", "4h", 0, 0.251, 0.5], ["Al", "4i", 0.0206, 0, 0.6709], ["Al", "4i", 0.1748, 0, 0.2184], ["Al", "4i", 0.1942, 0, 0.7283], ["Al", "4i", 0.2599, 0, 0.544], ["Al", "4i", 0.263, 0, 0.9627], ["Al", "4i", 0.4147, 0, 0.7135], ["Al", "4i", 0.426, 0, 0.9202], ["Al", "4i", 0.434, 0, 0.3266], ["Al", "8j", 0.0072, 0.2342, 0.1689], ["Al", "8j", 0.1318, 0.2133, 0.3906], ["Al", "8j", 0.1376, 0.2186, 0.0223], ["Al", "8j", 0.1778, 0.2797, 0.8352], ["Al", "8j", 0.1853, 0.2827, 0.6111]]}}, "values": {"volume_Å3_per_atom": 14.08, "density_g_per_cm3": 3.98, "formation_energy_eV_per_atom": -0.25, "band_gap_eV": 0.0, "magnetic_order": "ferromagnetic", "net_spin_moment_μB_per_formula_unit": 1.19, "largest_atomic_spin_moment_μB": 0.91}, "notes_on_the_results": {"notes": ["Relaxed Fe₄Al₁₃: space group C2/m, 51 atoms in the primitive cell, 14.08 Å³ per atom, 3.98 g/cm³", "Neighbours: Fe1 and Fe3 have 10 Al at 2.41 to 2.75 Å and 1 Fe at 2.83 to 2.91 Å. Fe2 has 10 Al at 2.41 to 2.68 Å. Fe4 has 11 Al at 2.45 to 2.80 Å. Fe5 has 9 Al at 2.37 to 2.58 Å. Al1 has 2 Fe at 2.43 Å (180° apart) and 8 Al (4 at 2.69 and 4 at 2.78 Å). Al2 has 4 Fe (2 at 2.44 and 2 at 2.48 Å) and 8 Al (4 at 2.76, 2 at 2.85 and 2 at 2.89 Å). Al3 has 3 Fe (1 at 2.43, 1 at 2.45 and 1 at 2.53 Å) and 7 Al at 2.53 to 2.89 Å. Al4 has 2 Fe at 2.37 Å (177° apart) and 11 Al at 2.90 to 3.18 Å. Al5 and Al9 have 4 Fe at 2.45 to 2.68 Å and 7 Al at 2.51 to 2.81 Å. Al6 and Al7 have 2 Fe at 2.41 to 2.50 Å and 10 Al at 2.66 to 2.92 Å. Al8 has 4 Fe (1 at 2.45, 2 at 2.47 and 1 at 2.80 Å) and 7 Al at 2.51 to 2.66 Å. Al10 has 3 Fe (1 at 2.42, 1 at 2.49 and 1 at 2.63 Å) and 7 Al at 2.51 to 2.85 Å. Al11 has 3 Fe (1 at 2.42, 1 at 2.53 and 1 at 2.57 Å) and 9 Al at 2.65 to 3.09 Å. Al12, Al14 and Al15 have 3 Fe at 2.45 to 2.75 Å and 9 Al at 2.61 to 3.08 Å. Al13 has 3 Fe (1 at 2.43, 1 at 2.45 and 1 at 2.80 Å) and 9 Al at 2.62 to 3.07 Å.", "Formation energy: −0.250 eV per atom, from ferromagnetic bcc Fe (space group Im-3m) and fcc Al (space group Fm-3m).", "Magnetism: undecided, since a doubled cell would be over our limit of 80 atoms, and so no order that alternates from cell to cell was tried. The results here are for the lowest order that was found without doubling the cell, which is ferromagnetic, with a net moment of 1.19 μB per formula unit (μ₀M = 0.058 T). There too, the lowest states are too close to rank with confidence. The moments within atomic spheres, whose radii are about 0.4 of each atom's shortest bond and so grow with it, are Fe1 0.91, Fe2 0.25, Fe3 0.71, Fe4 0.45, Fe5 −0.05 μB.", "This is the lowest state found from ten collinear starts (one more did not converge). On the structure relaxed from parallel spins, rougher runs with fewer k-points give the states these energies in meV per magnetic atom, by the share of pairs that are opposed: parallel, 0; none of Fe1–Fe1 at 2.83 Å, none of Fe3–Fe3 at 2.91 Å and half of Fe2–Fe4 at 4.01 Å, +2.3; parallel (0.6 μB on only half of the Fe), +20; all of Fe1–Fe1 at 2.83 Å and all of Fe3–Fe3 at 2.91 Å (0.3 to 0.6 μB on only 3/4 of the Fe), +42. The list leaves out further states, from +46 up. The atoms that count as magnetic here are 1/3 of the Fe.", "Band gap (MS2): none, so it is a metal. The density of states at the Fermi level, averaged over about 0.1 eV, is 0.20 per eV per atom. Its spin polarisation is 12%, in favour of the majority spin."]}, "run_times": {"this_calculation": ["The learned potential PET-OMat, first guess at the structure, which DFT may not use (51 atoms): 12 s on 4 vCPUs (AMD EPYC).", "VASP, MS2 single point, 11 runs (51 atoms, light settings): from 26 min (15 k-points, spin-polarised) to 2.7 h (48 k-points, spin-polarised) on 16 vCPUs, summing to 16 h.", "VASP, MS2 single point, 4 runs (51 atoms, 72 k-points, spin-polarised): 3.5 to 5.7 h each on 32 vCPUs (AMD EPYC), summing to 19 h.", "The learned potential PET-OMat, finite-difference Hessian to precondition DFT's relaxation, 4 runs (51 atoms): 19 to 31 s each on 4 vCPUs, summing to 1.7 min.", "VASP, MS2 relaxation, 2 runs (51 atoms, 30 k-points, spin-polarised): 4.5 h (5 steps) and 7.9 h (17 steps) on 32 vCPUs (AMD EPYC).", "VASP, MS2 single point, unfinished (51 atoms, 30 k-points, spin-polarised, light settings): 6.0 h on 16 vCPUs (AMD EPYC).", "VASP, MS2 relaxation, unfinished, 2 runs (51 atoms, 30 k-points, spin-polarised): 10 h each on 32 vCPUs (AMD EPYC).", "VASP, MS2 single point with band energies (51 atoms, 72 k-points, bands at 77 k-points, spin-polarised): 6.0 h on 32 vCPUs (AMD EPYC).", "Together these used 2172 vCPU-hours."]}}